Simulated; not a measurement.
{"formula": "Ca3C3Se", "space_group": "P3m1", "property": "electric field gradients and quadrupole couplings", "method": {"name": "r²SCAN", "program": "dft", "known_error": "In our tests on 74 crystals, 83 quadrupole couplings of various elements lay typically 10% from the measured ones, and within 25% four times in five, though small ones can be far off."}, "notes": ["The gradients are for atoms at rest. Vzz is the tensor's principal value of largest size. A coupling is the size of eQVzz/h, for the isotope's tabulated quadrupole moment Q (Stone, IAEA, INDC(NDS)-0833, 2021). A site's number counts its element's sites in the structure's order.", "The remaining notes are on the crystal's structure and ground state.", "The gap in r²SCAN is typically 20 to 30% too narrow, by our tests."], "caution": "The crystal's structure or ground state is in some doubt; see the notes after the results.", "values": {"sites": {"Ca1": {"Vzz_1e21_V_per_m2": -5.43, "asymmetry": 0.0, "Vzz_axis": "along c (towards a neighbouring C)", "isotope": "43Ca", "quadrupole_coupling_size_MHz": 5.36, "highest_NQR_line_MHz": 1.15}, "Ca2": {"Vzz_1e21_V_per_m2": 2.57, "asymmetry": 0.0, "Vzz_axis": "along c", "isotope": "43Ca", "quadrupole_coupling_size_MHz": 2.54, "highest_NQR_line_MHz": 0.543}, "Ca3": {"Vzz_1e21_V_per_m2": 2.25, "asymmetry": 0.0, "Vzz_axis": "along c", "isotope": "43Ca", "quadrupole_coupling_size_MHz": 2.22, "highest_NQR_line_MHz": 0.476}, "C1": {"Vzz_1e21_V_per_m2": -1.06, "asymmetry": 0.0}, "C2": {"Vzz_1e21_V_per_m2": -4.33, "asymmetry": 0.0}, "C3": {"Vzz_1e21_V_per_m2": -2.5, "asymmetry": 0.0}, "Se": {"Vzz_1e21_V_per_m2": 4.02, "asymmetry": 0.0}}}, "structure": {"cell": {"a": 4.184, "c": 9.563}, "sites": [["Ca", "1a", 0, 0, 0], ["Ca", "1b", "1/3", "2/3", 0.3225], ["Ca", "1c", "2/3", "1/3", 0.6434], ["C", "1a", 0, 0, 0.2444], ["C", "1a", 0, 0, 0.3839], ["C", "1a", 0, 0, 0.5218], ["Se", "1b", "1/3", "2/3", 0.8465]], "relaxed_in": "r²SCAN", "starting_structure": "a calculated one from the Open Quantum Materials Database"}, "ground_state": {"method": "r²SCAN", "program": "dft", "energy_above_hull_meV_per_atom": 133, "magnetic_order": "none"}, "notes_on_the_results": {"notes": ["The remaining notes are on the crystal's structure and ground state.", "The crystal's relaxation began in space group Cm with 7 atoms in the primitive cell, and ended within 0.03 Å of the higher symmetry of space group P3m1.", "Another structure of this formula, one from OQMD in space group P-6m2, lies 39 meV per atom below the crystal."]}, "run_times": {"this_property": ["r²SCAN single point with electric field gradients (7 atoms, 288 k-points): 26 s on 4 vCPUs (Intel Xeon)."]}}